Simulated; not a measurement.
{"formula": "Ca3Y3AgTe8", "space_group": "R-3m", "property": "Bader charges", "method": {"name": "r²SCAN+rVV10, with Bader's analysis of the density", "program": "our DFT code", "known_error": "In our tests on over 100 crystals, our DFT code's and VASP's mean charges of an element differed by 0.01 e in the median, and by about 0.3 e at most, in perchlorates, where our DFT code's match a calculation with all the electrons."}, "notes": ["Sites are numbered by element in the order of the structure's list, and are given only where an element's atoms differ by 0.05 e or more.", "A Bader charge is not an oxidation state: in a salt it's usually smaller, and in an alloy it also counts how the atoms share the space.", "Our own script averages the atoms' charges, and gives any maximum of the density on a bond between two like atoms of a non-metal or metalloid to those atoms.", "The values leave out spin–orbit coupling.", "The remaining notes are on the crystal's structure and ground state.", "r²SCAN+rVV10 puts Cu's and Ag's filled d levels too high, so such a compound's gap is typically 0.6 to 1.1 eV too narrow, and can close."], "values": {"mean_charges_e": {"Ag": 0.27, "Ca": 1.47, "Y": 1.87, "Te": -1.28}, "charges_of_unlike_sites_e": {"Te1": -1.39, "Te2": -1.25}, "mean_basin_volumes_Å3": {"Ag": 21.6, "Ca": 14.7, "Y": 16.4, "Te": 45.6}}, "structure": {"cell": {"a": 8.76, "c": 21.664}, "sites": [["Ag", "3a", 0, 0, 0], ["Ca", "9d", 0.5, 0, 0.5], ["Y", "9e", 0.5, 0, 0], ["Te", "6c", 0, 0, 0.2517], ["Te", "18h", 0.164, 0.836, 0.5858]], "relaxed_in": "r²SCAN+rVV10", "starting_structure": "a calculated one from the Alexandria database"}, "ground_state": {"method": "r²SCAN+rVV10", "program": "our DFT code", "energy_above_hull_meV_per_atom": 98, "magnetic_order": "none"}, "run_times": {"this_property": ["Our DFT code, r²SCAN+rVV10 single point with Bader charges (15 atoms, 6×6×6 k-mesh): 23 s on 16 vCPUs (AMD EPYC)."]}}